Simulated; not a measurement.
{"formula": "Au2InGa2", "space_group": "P6_3/mmc", "property": "surface energy and work function", "of": {"face": "(1 0 -1 1)", "terminations": ["InGa, with Au at 0.74 Å beneath it as cut", "Au, with Ga at 0.71 Å beneath it as cut"]}, "method": {"name": "r²SCAN on a slab", "program": "dft", "known_error": "In our r²SCAN tests, work functions were 0.2 eV too low on average and up to 0.7 (37 faces of 16 crystals), and five elements' mean surface energies within 21% of measurement; compounds' are untested."}, "notes": ["The surface stress is rough: in our test on one face of a metal, it went from 0.8 to 1.9 N/m with the mesh and the thickness.", "The cut isn't flat, but goes round some atoms.", "The slab's two sides differ, so its energy and stress are their means, and any pair of numbers is in the order of the terminations.", "The slab is bare and stoichiometric. A learned potential (PET-OMat) chose its cut and starting positions, from which r²SCAN relaxed it, with its middle held. A reconstruction may have been missed, and no other thickness was tried.", "The values leave out spin–orbit coupling."], "structure": {"cell": {"a": 4.224, "c": 13.046}, "sites": [["Au", "4f", "1/3", "2/3", 0.138], ["In", "2b", 0, 0, 0.25], ["Ga", "4f", "1/3", "2/3", 0.5626]], "relaxed_in": "r²SCAN", "starting_structure": "a calculated one from the Materials Project", "slab": {"atoms": 30, "thickness_A": 10.6, "surface_cell": {"a": 4.22, "b": 13.71, "gamma": 81.1}}}, "values": {"mean_surface_energy_J_per_m2": 0.86, "work_function_eV": [4.15, 4.29], "mean_tensile_surface_stress_averaged_over_directions_N_per_m": 0.2, "outer_atoms_move_out_from_slab_middle_A": [{"In": -0.24, "Ga": -0.22}, {"Au": -0.28}]}, "ground_state": {"method": "r²SCAN", "program": "dft", "energy_above_hull_meV_per_atom": 0, "magnetic_order": "none"}, "notes_on_the_results": {"notes": ["The cut breaks 12.2 In–Ga (3.45 Å), 8.7 Au–In (2.84 Å), 7.0 Au–Ga (2.63 Å), 3.5 Ga–Ga (2.94 Å) and 1.7 Au–Au (2.92 Å) bonds per nm², for the two new faces together.", "Another cut of this face gives 0.89 J/m².", "Another cut of this face gives 0.91 J/m², as the mean of its two sides."]}, "run_times": {"this_property": ["The learned potential PET-OMat, first guess at the structure, which DFT may not use (10 atoms): 15 s on 4 vCPUs (AMD EPYC).", "The learned potential PET-OMat, screening and relaxations of candidate slabs, 3 runs (at most 112 atoms): from 26 s (1 face) to 4.3 min (15 faces) on 16 vCPUs (Intel Xeon), summing to 6.5 min.", "r²SCAN relaxation in a fixed cell, 5 runs (cell with vacuum): from 8 s (10 atoms, 81 k-points, 5 steps) to 2.4 min (30 atoms, 27 k-points, 5 steps) on 16 vCPUs (AMD EPYC), summing to 6.9 min.", "r²SCAN single point, 4 runs (10 atoms): from 23 s (169 k-points, cell with vacuum) to 3.2 min (1,170 k-points) on 4 vCPUs (AMD EPYC), summing to 7.2 min.", "r²SCAN single point, 5 runs: from 49 s (30 atoms, 65 k-points, cell with vacuum) to 2.3 min (60 atoms, 28 k-points, cell with vacuum) on 16 vCPUs (AMD EPYC), summing to 7.3 min.", "Together these used 6.0 vCPU-hours.", "These runs were for 5 cuts of its faces together."]}}